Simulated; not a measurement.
{"formula": "La3CoNi", "space_group": "C2/m", "property": "orbital make-up of the electronic states", "method": {"name": "r²SCAN, with Löwdin's projections of the states", "program": "our DFT code", "known_error": "In our tests on 61 crystals, our DFT code and VASP agreed within 0.05 eV on a centre and 1 point on a share nine times in ten, but another choice of orbitals often changes a share by 10 to 60% of itself, and typically moves a centre by 0.1 eV, or by 0.3 for an early metal's d and 0.7 for a metal's p."}, "notes": ["Our DFT code projects the states on free atoms' orbitals, made orthogonal by Löwdin's method, and our own script averages over energy, so counts and shares are approximate.", "A shell's centre is the mean energy of the middle 80% of its filled states, over all its element's atoms, and its marks are the means around their 10% and 90% points. Its count includes its share of the bonds, so a formally empty shell has one too.", "Energies are from the Fermi level, and states are counted down to −12 eV, or −17 for La 5d. A shell may have gaps between its marks, so its centre is a mean and needn't be a level. Weight in a distant band can pull a mark far out, and the centre too.", "Densities of states are of both spins, and are converged to about 5%, except beside narrow peaks and in dips. Those at the Fermi level are averaged over about 0.1 eV, so beside a steep edge they take in its tail.", "The rest of the states lies in shells that aren't named, such as most elements' outer s, or in no orbital, as between the atoms. Most metals' empty p shells aren't projected on, so their neighbours' counts and shares take in part of that weight.", "The d shell of La is wide enough to take in part of the neighbours' states, so its weight in the filled states and at the Fermi level can be too high.", "The f shell of La is empty in the free atom, so its count is mixed in from other states, and its weight in the filled states and at the Fermi level depends much on the projection.", "The remaining notes are on the crystal's structure and ground state.", "r²SCAN puts the magnetic metals Cr, Fe and Co too low in energy beside many of their compounds, so one that has been made can seem unstable, most of all where that element is among its competing phases."], "caution": "The crystal's structure or ground state is in some doubt; see the notes after the results.", "structure": {"cell": {"a": 14.025, "b": 3.802, "c": 10.411, "beta": 112.7}, "sites": [["La", "4i", 0.1172, 0, 0.1811], ["La", "4i", 0.3608, 0, 0.1438], ["La", "4i", 0.3697, 0, 0.4967], ["Co", "4i", 0.2464, 0, 0.7169], ["Ni", "4i", 0.0349, 0, 0.6454]], "relaxed_in": "r²SCAN", "starting_structure": "a guess, made by putting other elements into another crystal's structure, and relaxing or resizing it with learned potentials"}, "values": {"filled_shells": {"La 5d": {"electrons_per_atom": 2.4, "centre_eV": -1.63, "lower_mark_eV": -3.1, "upper_mark_eV": -0.3}, "La 4f": {"electrons_per_atom": 0.2, "centre_eV": -1.32, "lower_mark_eV": -2.5, "upper_mark_eV": -0.2}, "Co 3d": {"electrons_per_atom": 7.9, "centre_eV": -1.44, "lower_mark_eV": -2.2, "upper_mark_eV": -0.8}, "Ni 3d": {"electrons_per_atom": 8.9, "centre_eV": -1.86, "lower_mark_eV": -2.5, "upper_mark_eV": -1.1}}, "states_at_the_fermi_level_per_eV_per_atom": 0.84, "mean_states_per_eV_per_atom_in_ranges_from_the_fermi_level": {"−1.5 to 0 eV": 1.54, "−0.3 to 0 eV": 0.93, "0 to 0.3 eV": 0.79, "0 to 1.5 eV": 1.11}, "shares_at_the_fermi_level_percent": {"La 5d": 59, "Co 3d": 12, "Ni 3d": 7, "La 4f": 6, "the rest": 16}, "states_at_the_fermi_level_per_eV_per_atom_of_its_element": {"La 5d": 0.82, "La 4f": 0.081, "Co 3d": 0.52, "Ni 3d": 0.29}}, "ground_state": {"method": "r²SCAN", "program": "our DFT code", "energy_above_hull_meV_per_atom": 71, "magnetic_order": "ferromagnetic", "kind_of_order_is_decided_in_this_method": false}, "notes_on_the_results": {"notes": ["Within 1.5 eV of the Fermi level the density of states, per eV and atom and averaged over about 0.1 eV, is highest (3.16) at −1.30 eV. It stays above half of that from −2.43 to −0.98 eV, which reaches beyond those 1.5 eV. Within 1.5 eV of the Fermi level it is lowest (0.78) at −0.55 eV.", "The remaining notes are on the crystal's structure and ground state.", "The magnetic order is undecided, since the lowest states are too close to rank with confidence. DFT often gives a metal weak moments that the real one lacks, so this one's may not be real."]}, "run_times": {"this_property": ["Our DFT code, r²SCAN single point with density of states (10 atoms, 10×10×10 k-mesh, 18×18×18 k-mesh for the density of states, spin-polarised): 11 min on 16 vCPUs (AMD EPYC)."]}}